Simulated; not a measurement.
{"formula": "PdBr2", "space_group": "C2/c", "property": "band gap under pressure", "method": {"name": "r²SCAN+rVV10, from cells of slightly less and more volume with the shape and atoms relaxed, at 0 K", "program": "dft", "known_error": "In our tests of r²SCAN on nine mostly stiff crystals without moments, the gap's dE/d ln V was on average 1.0 eV from the measured one and its dE/dP 7 meV per GPa, though a soft crystal's error per GPa can be many times that."}, "notes": ["Its molecules, chains or layers are only weakly bound to one another, so the modulus, and any slope per GPa, is rough.", "The remaining notes are on the crystal's structure and ground state.", "A real form can lie above another if it is made at high pressure or temperature. DFT can also misrank two forms, as r²SCAN puts rutile above anatase, and hcp Co above bcc."], "caution": "Some of these results are doubtful; see the notes after them.", "values": {"gap_slope_with_pressure_meV_per_GPa": -84.1, "gap_slope_with_log_volume_eV": 1.28, "least_direct_gap_slope_with_log_volume_eV": 0.82, "hydrostatic_bulk_modulus_GPa": 15.2}, "structure": {"cell": {"a": 12.847, "b": 3.917, "c": 6.519, "beta": 101.44}, "sites": [["Pd", "4a", 0, 0, 0], ["Br", "8f", 0.1327, 0.1881, 0.3019]], "relaxed_in": "r²SCAN+rVV10", "starting_structure": "a calculated one from the Materials Project"}, "ground_state": {"method": "r²SCAN+rVV10", "program": "dft", "energy_above_hull_meV_per_atom": 21, "band_gap_eV": 0.76, "magnetic_order": "none"}, "notes_on_the_results": {"notes": ["With 2% less and more volume (steps of 0.02 in ln V), and the shape and atoms relaxed, the pressure changes by +0.33 and −0.28 GPa, which is a bulk modulus of 15.2 GPa. Each 1% of volume changes a by 0.35%, b by 0.52% and c by 0.12%, and the angles too.", "The r²SCAN+rVV10 gap changes by −26 meV when squeezed and by +25 meV when stretched, so dE/d ln V is 1.28 eV and dE/dP is −84.1 meV per GPa.", "The least direct gap changes by −16 meV when squeezed and by +17 meV when stretched, so its dE/d ln V is 0.82 eV and its dE/dP is −54.0 meV per GPa.", "A slope of under 1 eV in the volume is within the method's error, so even its sign is unsure.", "The remaining notes are on the crystal's structure and ground state.", "The crystal lies 21 meV per atom above another structure of this formula, one built by analogy with a form of PdI₂, in space group P2_1/c.", "In our tests on compounds of Rh, Ir, Pd, Pt or Au with oxygen or a halogen, so narrow a gap in r²SCAN+rVV10 was typically 45 to 65% narrower than HSE06's, which may itself be too wide."]}, "run_times": {"this_property": ["r²SCAN+rVV10 relaxation in a fixed cell, 9 runs (6 atoms, 240 k-points): from 5 s (3 steps) to 9 s (1 step) on 16 vCPUs, summing to 62 s.", "r²SCAN+rVV10 single point with band energies, 3 runs (6 atoms, 128 k-points): from 12 s to 18 s (both of those: bands at 45 k-points) on 4 vCPUs (Intel Xeon), summing to 46 s.", "Together these used 20 vCPU-minutes."]}}